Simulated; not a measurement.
{"formula": "MgFe2Cl8", "space_group": "C2/m", "property": "magnetic ground state among collinear orders", "method": {"name": "r²SCAN+U+rVV10 (U = 2.5 eV on Fe)", "program": "dft", "known_error": "On oxides and halides with a U in our tests, it told rightly whether a magnet has a net moment or is an antiferromagnet in 158 of 184, missed measured ordered moments by 0.3 μB on average, and gave an order to 10 of 11 that really have none. Its competing phases and elements may have used any of our builds. Put on one zero, their energies agreed within 0.13 meV per atom in nine of ten, but about one magnetic run in fifty ended in another state."}, "notes": ["The moments are spins alone, and a site's is that within a sphere whose radius is about 0.4 of its atom's shortest bond.", "A label such as Cl1 counts that element's sites, in the structure's order.", "In our tests on five chlorides and bromides, the gap in r²SCAN with a U was up to 1.5 eV too narrow."], "caution": "Some of these results are doubtful; see the notes after them.", "structure": {"cell": {"a": 12.688, "b": 7.418, "c": 6.013, "beta": 93.76}, "sites": [["Mg", "2a", 0, 0, 0], ["Fe", "4i", 0.1763, 0, 0.6234], ["Cl", "4i", 0.1679, 0, 0.2518], ["Cl", "4i", 0.3402, 0, 0.7367], ["Cl", "8j", 0.0851, 0.2282, 0.7635]], "relaxed_in": "r²SCAN+U+rVV10 (U = 2.5 eV on Fe)", "starting_structure": "a calculated one from the Alexandria database"}, "values": {"magnetic_order": "antiferromagnetic", "kind_of_order_is_decided_in_this_method": true, "net_moment_μB_per_formula_unit": 0.0, "site_moments_μB": {"Fe": [3.85, -3.85], "Cl1": [0.12, -0.12], "Cl2": [0.2, -0.2], "Cl3": [0.13, -0.13]}, "list_of_orders": [{"order": "the ground state's order (spins opposed in all of the Fe–Fe pairs at 4.45 Å, none at 4.61 Å and none at 6.02 Å)", "energy_meV_per_magnetic_atom": -7.8}, {"order": "spins opposed in all of the Fe–Fe pairs at 4.45 Å, all at 4.61 Å and none at 6.02 Å", "energy_meV_per_magnetic_atom": -7.3}, {"order": "spins opposed in half of the Fe–Fe pairs at 4.45 Å, all at 4.61 Å and none at 6.02 Å", "energy_meV_per_magnetic_atom": -6.8}, {"order": "spins opposed in none of the Fe–Fe pairs at 4.45 Å, all at 4.61 Å and all at 6.02 Å", "energy_meV_per_magnetic_atom": -6.5}, {"order": "parallel spins", "energy_meV_per_magnetic_atom": 0}]}, "ground_state": {"method": "r²SCAN+U+rVV10", "program": "dft", "energy_above_hull_meV_per_atom": 62}, "notes_on_the_results": {"notes": ["By their coarse meshes of k-points, the list's energies can be several meV off.", "The crystal's relaxation moved far from the starting structure.", "Spins are opposed in all of the Fe–Fe pairs at 4.45 Å and in none at 4.62 Å. The spins form alternating (010) layers, 3.7 Å apart.", "This is the lowest state found from 18 collinear starts. The list's distances and energies, per Fe, are from rougher runs with fewer k-points, on the structure relaxed from parallel spins. With the two compared states relaxed and with the full k-points, this state lies 8.1 meV per Fe below parallel spins. The list leaves out further states, from −5.7 up."]}}